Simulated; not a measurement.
{"material": "amorphous Si₉₃Sr₇ oxynitride with 78% N", "family": "silicate glasses and oxynitrides", "design": {"base": "Si", "second": "Sr", "second_percent": 7, "third": null, "third_percent": 0, "fourth": null, "fourth_percent": 0, "nitrogen": 78}, "nominal_atomic_percent": {"N": 45.34, "O": 12.79, "Si": 38.94, "Sr": 2.93}, "method": "One cell of this glass, which learned potentials quenched from the melt and DFT then relaxed. One cell's values scatter about the glass's. Springs kept the hot anions from pairing. So fast a quench leaves more disorder than a real glass has, and the composition may really crystallise or unmix. VASP then calculated the cells in r²SCAN+rVV10 at one k-point, without spin. A cell counts as relaxed if no force is over 0.15 eV/Å. A learned potential proposes how the ions follow a strain or a field, and directions in which it slides are pinned. That can leave one cell's modulus a fifth too high. The moduli are Voigt's averages, an upper bound. Neighbours are counted within 1.32 times the cation's usual distance to its three nearest anions, and their means are over the cations. The mean bond length averages each kind of bond's median. The formation energy is from the elements' crystals and molecules, whose runs had their own cutoff and k-meshes, with no correction. The electrons' responses are plain r²SCAN's. The spectrum is of independent electrons on a finer mesh, with the empty bands raised by HSE06's shift. Tauc's line is fitted where α is 30,000 to 200,000 per cm, and no gap is given where it ends well below the cells' lowest transitions. The index is at 633 nm, from ε∞ in a finite field, with that spectrum's dispersion.", "check_against_measurements": {"summary": "Against measurements on dense films and bulk glasses of oxides and oxynitrides, this method's mean error, and its root-mean-square error in a change, were: density 1% low and 5% (45 cases); Young's modulus 18% low and 21% (29 cases); index 1% high and 3% (34 cases); dielectric constant κ 3% low and 37% (76 cases); Tauc gap 13% low and 23% (31 cases, and 1 with no value). Over amorphous materials of all sorts, they were 1% high and 2% for 50 bond lengths, and 1% high and 13% for 53 coordination numbers. No formation energy or thermal conductivity was compared.", "properties": {"density": {"bar": "met", "least_change_taken_as_resolved": "12%"}, "Young's modulus": {"bar": "missed, with an error in a change of 21% (23% among films), against a bar of 11% and 64% for predicting no change", "least_change_taken_as_resolved": "26%"}, "refractive index": {"bar": "missed, with an error in a change of 4.1% among films, against a bar of 3.5% and 19% for predicting no change", "least_change_taken_as_resolved": "7%"}, "dielectric constant κ": {"bar": "missed, with an error in a change of 37% (45% among films), against a bar of 15% and 90% for predicting no change", "least_change_taken_as_resolved": "45%"}, "Tauc gap": {"bar": "missed, with an error in a change of 23%, against a bar of 9% and 39% for predicting no change", "least_change_taken_as_resolved": "26%"}, "mean bond length": {"bar": "missed, with an error in a change of 2.7% among films, against a bar of 2% and 22% for predicting no change", "least_change_taken_as_resolved": "4%"}, "mean coordination number": {"bar": "missed, with an error in a change of 13% (15% among films), against a bar of 10% and 69% for predicting no change", "least_change_taken_as_resolved": "17%"}}}, "atoms_in_the_cell": {"N": 46, "O": 13, "Si": 40, "Sr": 2}, "density_g_per_cm3": 3.1, "youngs_modulus_gpa": 222.251, "mean_coordination": 4.286, "mean_bond_length_angstrom": 1.842, "formation_energy_ev_per_atom": -1.487, "bulk_modulus_gpa": 145.476, "shear_modulus_gpa": 89.231, "failures": [], "structure_from_the_learned_potential": {"cubic_cell_side_angstrom": 10.498, "positions_angstrom": {"N": [[10.0, 9.173, 5.524], [9.273, 1.708, 6.084], [1.905, 8.928, 0.687], [4.781, 4.165, 4.292], [9.096, 10.474, 7.901], [7.785, 8.282, 8.918], [3.936, 0.258, 8.082], [5.41, 5.722, 1.982], [8.197, 0.359, 4.423], [8.49, 1.431, 10.402], [6.012, 6.778, 5.41], [2.571, 1.309, 0.113], [0.053, 4.62, 4.182], [4.309, 3.272, 1.451], [6.639, 0.252, 8.23], [5.044, 3.987, 6.681], [1.009, 8.563, 3.468], [3.904, 1.599, 5.511], [5.481, 2.328, 9.313], [1.953, 9.886, 6.24], [1.739, 2.747, 2.442], [2.378, 5.316, 8.297], [2.071, 4.157, 0.077], [3.121, 2.716, 8.174], [9.849, 4.458, 6.767], [7.429, 9.143, 6.213], [7.892, 9.908, 1.673], [10.452, 8.262, 7.913], [3.384, 6.685, 0.248], [2.399, 8.009, 8.471], [3.78, 8.123, 2.692], [5.776, 10.075, 2.911], [4.772, 4.64, 9.543], [8.81, 6.77, 5.875], [4.45, 9.385, 5.306], [7.561, 4.453, 5.353], [9.921, 9.483, 10.373], [0.516, 0.869, 4.181], [1.337, 0.106, 8.864], [7.564, 5.542, 8.152], [8.282, 2.733, 8.348], [0.295, 0.612, 1.479], [7.841, 6.45, 0.463], [1.029, 6.589, 6.178], [2.814, 10.493, 2.95], [7.078, 3.798, 0.586]], "O": [[2.727, 5.065, 2.96], [0.319, 5.146, 1.812], [1.989, 4.005, 6.057], [3.61, 6.827, 6.325], [5.368, 8.297, 7.61], [8.887, 2.764, 3.487], [0.619, 2.79, 8.078], [7.723, 8.228, 3.736], [0.727, 6.531, 10.248], [5.447, 0.093, 0.122], [9.75, 4.093, 10.233], [5.723, 8.187, 0.861], [8.069, 5.213, 2.8]], "Si": [[1.901, 3.745, 7.765], [3.937, 3.231, 5.522], [5.876, 5.017, 5.416], [2.677, 1.174, 8.913], [0.9, 9.709, 4.734], [9.208, 0.193, 0.864], [2.244, 8.896, 2.398], [8.755, 4.323, 3.972], [9.458, 1.521, 4.405], [2.34, 6.723, 7.326], [2.071, 7.609, 10.138], [4.297, 4.543, 2.667], [1.406, 9.289, 7.8], [4.567, 7.198, 1.46], [2.68, 2.77, 0.961], [7.673, 6.641, 9.346], [4.817, 7.869, 6.112], [8.366, 5.326, 6.727], [5.261, 0.654, 9.099], [3.563, 0.107, 6.292], [5.46, 3.442, 0.14], [8.405, 3.155, 10.094], [1.235, 4.339, 2.902], [8.841, 10.275, 6.142], [7.443, 9.831, 3.338], [6.171, 9.704, 1.246], [10.182, 7.678, 6.339], [7.508, 7.702, 5.279], [1.404, 1.083, 2.761], [1.097, 10.369, 0.09], [8.108, 1.052, 8.746], [0.552, 4.952, 0.215], [4.677, 3.474, 8.29], [0.599, 5.002, 5.727], [9.329, 9.075, 8.858], [6.787, 9.075, 7.773], [7.098, 5.338, 1.44], [9.654, 2.843, 7.306], [3.232, 5.232, 9.849], [4.256, 9.616, 3.547]], "Sr": [[9.651, 7.595, 1.943], [6.58, 1.813, 5.841]]}}, "structure_relaxed_by_dft": {"cubic_cell_side_angstrom": 10.484, "positions_angstrom": {"N": [[9.98, 9.152, 5.528], [9.214, 1.68, 6.075], [1.902, 8.921, 0.686], [4.762, 4.149, 4.302], [9.081, 10.463, 7.893], [7.775, 8.266, 8.898], [3.927, 0.266, 8.064], [5.412, 5.718, 1.994], [8.201, 0.334, 4.381], [8.481, 1.436, 10.383], [6.005, 6.775, 5.395], [2.541, 1.311, 0.119], [0.066, 4.609, 4.173], [4.309, 3.262, 1.463], [6.627, 0.242, 8.219], [5.019, 3.988, 6.683], [1.002, 8.563, 3.464], [3.851, 1.615, 5.492], [5.475, 2.315, 9.321], [1.945, 9.868, 6.234], [1.734, 2.747, 2.448], [2.393, 5.303, 8.288], [2.075, 4.146, 0.081], [3.129, 2.713, 8.172], [9.854, 4.434, 6.744], [7.407, 9.135, 6.194], [7.868, 9.894, 1.65], [10.436, 8.246, 7.911], [3.383, 6.678, 0.269], [2.396, 7.996, 8.458], [3.779, 8.126, 2.692], [5.762, 10.079, 2.908], [4.778, 4.633, 9.552], [8.796, 6.751, 5.866], [4.446, 9.392, 5.302], [7.548, 4.439, 5.348], [9.906, 9.479, 10.362], [0.522, 0.872, 4.197], [1.338, 0.108, 8.859], [7.563, 5.518, 8.146], [8.281, 2.742, 8.34], [0.28, 0.613, 1.493], [7.842, 6.445, 0.466], [1.028, 6.578, 6.181], [2.809, 0.004, 2.928], [7.084, 3.791, 0.607]], "O": [[2.729, 5.07, 2.947], [0.319, 5.147, 1.804], [2.042, 3.998, 6.035], [3.599, 6.829, 6.293], [5.358, 8.27, 7.6], [8.871, 2.761, 3.489], [0.632, 2.749, 8.023], [7.72, 8.205, 3.715], [0.74, 6.519, 10.225], [5.399, 0.077, 0.121], [9.745, 4.092, 10.215], [5.721, 8.169, 0.872], [8.079, 5.217, 2.804]], "Si": [[1.907, 3.734, 7.772], [3.86, 3.259, 5.548], [5.86, 5.007, 5.419], [2.672, 1.176, 8.904], [0.891, 9.69, 4.747], [9.19, 0.198, 0.854], [2.241, 8.883, 2.393], [8.75, 4.323, 3.98], [9.44, 1.504, 4.397], [2.349, 6.711, 7.318], [2.079, 7.605, 10.126], [4.303, 4.535, 2.677], [1.406, 9.28, 7.793], [4.565, 7.185, 1.476], [2.683, 2.767, 0.977], [7.657, 6.625, 9.334], [4.813, 7.866, 6.093], [8.362, 5.304, 6.718], [5.256, 0.648, 9.082], [3.545, 0.127, 6.282], [5.466, 3.434, 0.159], [8.396, 3.158, 10.079], [1.24, 4.341, 2.894], [8.822, 10.265, 6.136], [7.432, 9.802, 3.31], [6.15, 9.694, 1.24], [10.164, 7.662, 6.341], [7.499, 7.689, 5.264], [1.395, 1.084, 2.772], [1.104, 10.376, 0.098], [8.087, 1.059, 8.721], [0.561, 4.943, 0.209], [4.69, 3.469, 8.295], [0.614, 4.999, 5.711], [9.317, 9.062, 8.851], [6.773, 9.059, 7.761], [7.1, 5.338, 1.45], [9.632, 2.818, 7.287], [3.241, 5.227, 9.849], [4.243, 9.618, 3.547]], "Sr": [[9.65, 7.587, 1.924], [6.502, 1.792, 5.646]]}}, "run_times": ["melt and quench on the learned potential PET-MAD-S 1.6 (with VASP's single points, to correct its pressure), 6 runs (98 to 101 atoms): 2,548 to 4,538 s each on 4 vCPUs (Intel Xeon).", "r²SCAN+rVV10 relaxation in VASP, 6 runs (98 to 101 atoms): 161 to 359 s each on 16 vCPUs (AMD EPYC, Intel Xeon).", "r²SCAN response to a field in VASP, 4 runs (98 to 100 atoms): 556 to 1,049 s each on 16 vCPUs (AMD EPYC, Intel Xeon).", "r²SCAN+rVV10 force constants in VASP, 4 runs (98 to 100 atoms): 332 to 570 s each on 16 vCPUs (AMD EPYC, Intel Xeon).", "r²SCAN+rVV10 elastic constants in VASP, 6 runs (98 to 101 atoms): 431 to 634 s each on 16 vCPUs (AMD EPYC, Intel Xeon).", "HSE06 levels in VASP, 4 runs (98 to 100 atoms): 94 to 186 s each on 16 vCPUs (AMD EPYC, Intel Xeon).", "r²SCAN optical spectrum in VASP, 4 runs (98 to 100 atoms): 262 to 375 s each on 16 vCPUs (AMD EPYC, Intel Xeon)."]}